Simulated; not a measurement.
{"formula": "TaNbSe3", "space_group": "P2_1/m", "property": "optical response and colour of a metal", "method": {"name": "r²SCAN", "program": "dft", "known_error": "In our tests on 21 metals, its reflectance near 633 nm missed the measured one by 4 percentage points in the median, but by 19 to 28 in copper, TiN and AuAl₂, and in an earlier test by 38 in VN."}, "notes": ["The spectrum is that of independent particles, without local fields or spin–orbit coupling. The free electrons' damping isn't calculated, but taken as 0.1 eV. The transitions between bands are smeared by 0.1 eV, and their lifetimes, which would smooth peaks and dips, are left out.", "A reflectance is a flat surface's at normal incidence, and the colour is that of its mirror reflection in daylight. They and ε are means over polarisations. The film is free-standing and has that mean ε, and the sunlight is AM1.5G. The sphere is far smaller than the wavelength, and a value for a range is a mean over photon energy.", "The lowest plasmon is taken as the first energy at which ε₁ rises through zero with an ε₂ under 2, or under 5 if that zero is sharp. The strongest peak of energy loss can lie far higher. Over 8 eV ε₁ often grazes zero, so the plasmon can be many eV wide, and another zero could have counted. Its energy hasn't been tested against measurement."], "values": {"unscreened_plasma_energy_of_free_electrons_eV": 1.96, "least_unscreened_plasma_energy_over_polarisations_eV": 1.42, "polarisation_of_plasmon_and_onset": "in the direction in which the crystal conducts best", "lowest_plasmon_eV": 21.17, "interband_onset_eV": null, "reflectance_percent": {"450 nm": 38, "550 nm": 38, "633 nm": 37, "650 nm": 37}, "permittivity_at_633_nm": {"ε1": 11, "ε2": 8.5}, "interband_ε2": {"0.5 eV": 28, "0.75 eV": 21, "1 eV": 15, "1.25 eV": 11, "1.5 eV": 7.8, "2 eV": 8.8, "3 eV": 10, "5 eV": 11}, "colour_CIELAB": {"L*": 68, "a*": -1, "b*": 0, "C*": 1}, "sunlight_absorbed_by_an_opaque_piece_percent": 60, "daylight_through_a_10_nm_film_percent": 37, "width_of_hyperbolic_range_eV": 0.0, "absorption_of_a_small_sphere_in_water_um2_per_um3": {"400 to 700 nm": 11, "700 to 1350 nm": 6.1}, "mean_interband_ε2_from_800_to_2500_nm": 16}, "structure": {"cell": {"a": 6.621, "b": 3.456, "c": 9.282, "beta": 104.37}, "sites": [["Ta", "2e", 0.1148, 0.25, 0.1347], ["Nb", "2e", 0.3257, 0.25, 0.5028], ["Se", "2e", 0.5225, 0.25, 0.2957], ["Se", "2e", 0.7311, 0.25, 0.0119], ["Se", "2e", 0.9653, 0.25, 0.6609]], "relaxed_in": "r²SCAN", "starting_structure": "a calculated one, made by putting other elements into a structure from the Materials Project or the Crystallography Open Database and relaxing it with the learned potential PET-OMat"}, "ground_state": {"method": "r²SCAN", "program": "dft", "energy_above_hull_meV_per_atom": 24, "magnetic_order": "none"}, "notes_on_the_results": {"notes": ["The free electrons' plasma energy is 1.96 eV (2.5 along b, 1.8 at 34° from a and 1.4 at 20° from c). The plasmon is given for light polarised in the direction in which the crystal conducts best. That polarisation's ε₁ first rises through zero at 1.40 eV, but with an ε₂ of 11 that is too damped to count as a plasmon. The lowest zero that is sharp, or has little loss, is the plasmon at 21.17 eV.", "Up to 8 eV, the mean ε₂ of the transitions between bands has a local peak of 11 at 2.4 eV. For light polarised in the direction in which the crystal conducts best, the ε₂ of the transitions between bands is already over 1 at 0.3 eV, the lowest energy that is looked at, so no onset is given. A clear window, in which it stays under 1 just above the plasmon, is looked for only where the plasmon lies under 5 eV.", "At 633 nm, depending on the polarisation, the reflectance runs from 36 to 39%, a contrast of 2 points by the unrounded values.", "Between 0.5 and 5 eV, a small sphere of it in water absorbs with its most prominent peak at 1.54 eV, where its cross-section for each volume is 7.8 μm² per μm³ and ε is 1.8 + 9.5i for the polarisation that absorbs most. By 5 eV that cross-section has risen further, to 32. The sphere's plasmon needs ε₁ near −3.5 and a small ε₂.", "From 0.34 eV to 1.40 eV, ε₁ is negative for one polarisation and positive for another, and that is the widest of several such stretches. But to count as hyperbolic it has to be larger in size than ε₂ in both, and no such range is 0.05 eV wide. Within that stretch it comes nearest at 0.84 eV, where ε is −12 + 28i along b and 6.5 + 8.4i at 4° from a."]}, "run_times": {"this_property": ["r²SCAN single point with independent-particle optics (10 atoms, 320 k-points, 160-point k-mesh for the optics, 154 bands, k·p interpolation between the k-points): 36 s on 16 vCPUs (AMD EPYC)."]}}